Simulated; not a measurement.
{"material": "amorphous SiO₂/largely crystalline HfO₂ with an oxide layer of 75% Sm and 25% Zr", "family": "dipole layers between amorphous silica and largely crystalline hafnia", "design": {"dopant": "Zr", "codopant": "Sm", "share": 75}, "added_cations_1e14_per_cm2": {"Sm": 5.44, "Zr": 1.81}, "method": "Learned potentials made this structure. NEP89 quenched the two films, and PET-MAD relaxed them, and then, with every mass set to 25 u, melted the middle of the stack at 5000 K, held it at 3200 K for 4.5 ps, cooled it to 1400 K in 9 ps and then to 100 K, and relaxed it. r²SCAN in our DFT code at 500 eV (PAW, Γ point, dipole correction) then relaxed it for up to 12 steps, towards 0.12 eV/Å. Atoms tagged 0 stayed where the potentials put them, and those tagged 2 moved as one body. The undoped stacks' and crystalline oxides' values were calculated beforehand in our DFT code, with the same PAW files. A threshold shift is the vacuum step of a blank, which is the same stack with a layer of HfO₂, less this stack's. The learned potential is poor for open 4f shells, so it melted Y in place of Sm, and only the DFT relaxation tells the two apart. There Sm is trivalent, with its 4f electrons held in the core, so their levels are left out of the gap.", "check_against_measurements": "This method missed its check: for six elements, differences between mean shifts were 0.32 V off, where 0.25 was allowed and predicting no change gives 0.44. That supports a large change's direction, and not its size. The other quantities are unchecked. No measured shift was compared for Sm. No measured shift was compared for Zr.", "limits": "There is no silicon channel, gate metal or fixed charge, and the layer was put at the interface by hand. The potentials have no explicit long-range electrostatics. PET-MAD's energies favour large dipoles more than r²SCAN's do, so it probably exaggerates differences between layers. The slab's free faces can set its gap. The melt's height is fixed by an assumed volume for each oxide, which the added thickness mostly repeats.", "note": "This is one small glass. Its step scatters from glass to glass by 0.6 to 1.2 V, depending on the layer, so only the mean of many is a prediction. A state's shares are as our DFT code divides it among the atoms, and another division would give other shares.", "caution": "Some of these results are doubtful; see the notes after them.", "zero_of_the_shifts": "The blank only adds HfO₂ to HfO₂, which should shift nothing, yet its vacuum step lies 0.26 ± 0.05 V from that of the stack with no layer, for an unknown cause. So the zero of these shifts is unsure by about that much, and those from the blank were mostly more negative than the measured ones.", "threshold_shift_of_all_cells_V": {"mean": -0.406, "standard_error": 0.067, "cells": 128, "mean_from_the_stack_with_no_layer": -0.142}, "r2SCAN": {"vacuum_step_hafnia_less_silica_eV": -1.077, "slab_gap_eV": 4.448, "highest_filled_state_shares": {"O": 0.95, "Si": 0.0, "Hf": 0.04, "Zr": 0.01, "Sm": 0.01}, "lowest_empty_state_shares": {"O": 0.39, "Si": 0.0, "Hf": 0.59, "Zr": 0.01, "Sm": 0.0}, "threshold_shift_V": 0.061, "largest_force_left_eV_per_angstrom": 0.076, "dopants": {"Sm": {"effective_coordination_number": 5.42, "oxygen_bond_angstrom": 2.321, "share_of_its_oxygens_on_Si": 0.46, "share_of_its_oxygens_on_Hf": 0.68}, "Zr": {"effective_coordination_number": 6.59, "oxygen_bond_angstrom": 2.141, "share_of_its_oxygens_on_Si": 0.14, "share_of_its_oxygens_on_Hf": 0.93}}, "Si_O_Si_bridges": 38, "oxygens_on_one_Si": 20, "O_O_bonds": 0}, "structure_from_the_learned_potentials": {"cell_angstrom": [10.5, 10.5, 30.0], "elements": "O Si O O O Si Si Si Si O O Si O O O O Si O O O O O O Si O Si O O O O O Si O O O O Si O O Si O O Si O Si Si O O O Si Si Si Si O Si Si O Si O O O Si Si O O O O O O O O O O Hf O O O Hf Hf Hf O O O Hf O O O O Hf Hf Hf Hf O Hf Hf O O O O O Hf Hf O O O Hf Hf Hf O O O O O O O Hf O O O O O O O Hf O O Hf Hf Hf O O Hf O O O O Hf O O O O O O Hf O Zr Sm Sm Zr O O Sm Sm O Sm O O O O O O O Sm O O", "tags": "100111011111110000011000110101110111101010111000010100011101000001110001222211122121211111112122112221212221222211121112211212122111221122112212111111111111111111111", "positions_angstrom": [[3.139, 8.464, 14.765], [4.524, 10.298, 6.141], [1.972, 4.996, 6.687], [3.197, 10.321, 10.199], [10.096, 2.535, 10.872], [1.16, 2.04, 11.254], [3.104, 3.962, 7.257], [1.65, 8.724, 15.346], [3.477, 8.157, 13.209], [1.133, 8.765, 10.033], [9.186, 9.381, 16.719], [1.951, 9.676, 11.022], [3.547, 6.743, 17.908], [7.424, 4.668, 11.144], [4.598, 0.019, 7.779], [3.506, 0.895, 5.478], [0.924, 6.164, 7.152], [7.426, 4.479, 6.534], [9.435, 8.549, 8.851], [8.459, 3.584, 17.028], [6.823, 10.087, 11.912], [1.912, 10.171, 7.083], [0.801, 6.593, 8.722], [9.848, 1.529, 6.485], [8.157, 10.238, 14.209], [7.271, 0.535, 13.158], [3.828, 8.836, 5.917], [7.572, 2.362, 9.931], [4.62, 3.964, 6.59], [0.147, 3.868, 18.874], [3.923, 4.384, 11.444], [0.024, 7.689, 9.653], [3.237, 8.404, 8.436], [3.675, 0.998, 14.992], [6.062, 1.206, 14.009], [1.476, 4.878, 10.938], [5.248, 0.786, 15.392], [7.57, 10.186, 7.734], [6.725, 5.094, 14.435], [2.565, 8.672, 6.961], [1.046, 0.449, 11.422], [9.697, 3.078, 6.892], [3.659, 5.179, 17.483], [3.708, 6.55, 13.107], [5.864, 8.84, 11.519], [2.15, 1.126, 6.361], [9.974, 0.565, 7.798], [9.91, 5.659, 6.768], [6.497, 2.114, 7.121], [2.816, 4.158, 10.266], [7.138, 0.727, 6.551], [8.683, 1.62, 10.848], [8.919, 4.444, 7.24], [8.658, 4.427, 8.859], [4.135, 9.626, 9.064], [7.333, 3.945, 9.722], [5.381, 9.086, 9.959], [9.903, 6.57, 14.527], [6.092, 4.233, 8.736], [2.237, 8.754, 12.323], [2.488, 2.455, 7.257], [8.942, 10.105, 8.617], [6.124, 3.7, 7.193], [1.508, 7.546, 6.478], [8.492, 1.073, 5.706], [6.389, 7.35, 11.704], [8.897, 0.208, 10.124], [9.786, 6.992, 10.858], [3.309, 4.565, 8.722], [6.03, 0.002, 5.605], [0.724, 1.404, 5.628], [2.241, 2.595, 10.184], [3.626, 2.807, 22.704], [5.376, 3.924, 22.985], [0.129, 5.334, 22.504], [5.369, 5.295, 24.454], [0.293, 9.53, 18.87], [7.225, 0.091, 20.374], [7.039, 5.481, 20.422], [7.129, 1.341, 24.095], [7.126, 0.084, 22.513], [0.298, 6.79, 18.662], [1.875, 0.044, 24.467], [0.313, 0.266, 16.978], [7.123, 8.058, 22.696], [5.368, 4.263, 20.983], [1.708, 1.432, 20.341], [8.908, 9.387, 20.799], [10.482, 0.348, 20.396], [3.501, 0.146, 20.372], [0.162, 5.472, 20.216], [1.855, 1.747, 14.634], [3.614, 5.335, 22.504], [7.314, 5.157, 16.253], [8.88, 3.922, 22.988], [8.873, 5.297, 24.455], [1.792, 1.632, 17.505], [6.848, 1.717, 19.174], [8.881, 0.045, 24.465], [5.376, 0.045, 24.468], [5.374, 9.175, 22.995], [3.786, 5.588, 20.499], [3.623, 0.083, 22.511], [10.445, 5.552, 13.338], [0.128, 2.808, 22.706], [3.62, 6.586, 24.089], [1.876, 3.925, 22.992], [2.166, 2.901, 19.01], [0.128, 0.085, 22.507], [0.122, 8.059, 22.699], [5.38, 2.488, 24.515], [1.868, 7.738, 24.519], [8.848, 4.144, 20.787], [5.448, 6.72, 19.953], [3.916, 4.282, 18.912], [3.627, 1.338, 24.095], [5.529, 1.849, 16.607], [6.925, 4.33, 18.784], [7.147, 7.159, 16.883], [1.879, 2.487, 24.522], [5.374, 7.735, 24.517], [4.709, 9.027, 12.674], [5.352, 9.912, 20.892], [7.121, 6.588, 24.084], [2.079, 6.685, 20.415], [7.119, 5.334, 22.5], [7.767, 8.853, 15.515], [8.874, 9.176, 22.991], [0.128, 1.336, 24.095], [0.072, 1.856, 15.623], [1.881, 9.387, 20.837], [5.478, 2.857, 18.27], [7.13, 2.809, 22.701], [8.87, 7.738, 24.516], [1.633, 8.904, 16.948], [1.955, 4.188, 20.768], [1.872, 9.176, 22.992], [3.622, 8.058, 22.705], [3.618, 9.321, 18.868], [4.03, 1.818, 19.288], [1.873, 5.296, 24.466], [8.877, 2.488, 24.522], [8.837, 1.462, 20.724], [0.122, 6.59, 24.089], [5.84, 9.782, 15.903], [8.667, 2.881, 19.089], [9.748, 5.026, 11.313], [5.772, 5.513, 12.5], [1.872, 8.145, 18.962], [7.067, 9.281, 18.857], [8.207, 1.638, 12.385], [2.172, 4.883, 13.116], [8.984, 8.182, 18.707], [1.561, 2.559, 12.734], [5.362, 8.235, 18.066], [0.754, 7.431, 14.898], [8.638, 7.526, 14.286], [8.724, 6.542, 20.14], [9.429, 5.603, 15.766], [2.208, 4.508, 17.306], [9.796, 1.284, 18.45], [5.076, 4.737, 16.8], [0.182, 3.879, 16.487], [1.095, 10.202, 14.946], [1.938, 3.711, 14.919]]}, "structure_after_r2SCAN": {"cell_angstrom": [10.5, 10.5, 30.0], "elements": "O Si O O O Si Si Si Si O O Si O O O O Si O O O O O O Si O Si O O O O O Si O O O O Si O O Si O O Si O Si Si O O O Si Si Si Si O Si Si O Si O O O Si Si O O O O O O O O O O Hf O O O Hf Hf Hf O O O Hf O O O O Hf Hf Hf Hf O Hf Hf O O O O O Hf Hf O O O Hf Hf Hf O O O O O O O Hf O O O O O O O Hf O O Hf Hf Hf O O Hf O O O O Hf O O O O O O Hf O Zr Sm Sm Zr O O Sm Sm O Sm O O O O O O O Sm O O", "tags": "100111011111110000011000110101110111101010111000010100011101000001110001222211122121211111112122112221212221222211121112211212122111221122112212111111111111111111111", "positions_angstrom": [[3.236, 8.641, 14.761], [4.524, 10.298, 6.141], [1.972, 4.996, 6.687], [3.207, 10.342, 10.183], [10.16, 2.519, 10.723], [1.193, 2.076, 11.22], [3.104, 3.962, 7.257], [1.726, 8.913, 15.296], [3.58, 8.304, 13.211], [1.122, 8.819, 10.025], [9.27, 9.696, 16.561], [1.97, 9.703, 11.015], [3.585, 7.06, 17.925], [7.423, 4.645, 11.112], [4.598, 0.019, 7.779], [3.506, 0.895, 5.478], [0.924, 6.164, 7.152], [7.426, 4.479, 6.534], [9.435, 8.549, 8.851], [8.493, 3.791, 16.927], [6.794, 10.331, 11.796], [1.912, 10.171, 7.083], [0.801, 6.593, 8.722], [9.848, 1.529, 6.485], [8.181, 10.424, 14.051], [7.284, 0.752, 13.046], [3.828, 8.836, 5.917], [7.597, 2.344, 9.838], [4.62, 3.964, 6.59], [0.204, 4.19, 18.794], [3.946, 4.464, 11.433], [0.04, 7.705, 9.654], [3.237, 8.404, 8.436], [3.74, 1.112, 14.903], [6.112, 1.46, 13.915], [1.5, 4.913, 10.884], [5.311, 1.033, 15.303], [7.57, 10.186, 7.734], [6.915, 5.301, 14.462], [2.565, 8.672, 6.961], [1.128, 0.492, 11.491], [9.697, 3.078, 6.892], [3.724, 5.523, 17.412], [3.868, 6.714, 13.153], [5.932, 8.988, 11.492], [2.15, 1.126, 6.361], [9.974, 0.565, 7.798], [9.91, 5.659, 6.768], [6.497, 2.114, 7.121], [2.846, 4.183, 10.264], [7.138, 0.727, 6.551], [8.732, 1.65, 10.758], [8.919, 4.444, 7.24], [8.658, 4.427, 8.859], [4.135, 9.626, 9.064], [7.339, 3.929, 9.693], [5.394, 9.102, 9.94], [9.968, 6.784, 14.546], [6.092, 4.233, 8.736], [2.312, 8.754, 12.285], [2.488, 2.455, 7.257], [8.942, 10.105, 8.617], [6.124, 3.7, 7.193], [1.508, 7.546, 6.478], [8.492, 1.073, 5.706], [6.543, 7.54, 11.732], [8.928, 0.195, 10.128], [9.842, 7.013, 10.885], [3.309, 4.565, 8.722], [6.03, 0.002, 5.605], [0.724, 1.404, 5.628], [2.321, 2.604, 10.194], [3.695, 3.22, 22.606], [5.446, 4.337, 22.887], [0.199, 5.747, 22.405], [5.439, 5.708, 24.356], [0.367, 9.868, 18.78], [7.283, 0.484, 20.28], [7.102, 5.835, 20.32], [7.198, 1.754, 23.996], [7.196, 0.498, 22.414], [0.398, 7.096, 18.621], [1.944, 0.458, 24.368], [0.369, 0.531, 16.886], [7.193, 8.471, 22.597], [5.444, 4.633, 20.873], [1.767, 1.8, 20.218], [8.962, 9.778, 20.704], [10.55, 0.703, 20.293], [3.558, 0.529, 20.273], [0.227, 5.801, 20.146], [1.92, 1.88, 14.522], [3.684, 5.748, 22.405], [7.422, 5.436, 16.296], [8.949, 4.336, 22.89], [8.942, 5.711, 24.357], [1.789, 2.019, 17.377], [6.891, 2.123, 19.105], [8.951, 0.458, 24.366], [5.446, 0.459, 24.37], [5.443, 9.589, 22.897], [3.866, 5.97, 20.384], [3.692, 0.496, 22.413], [10.454, 5.629, 13.468], [0.198, 3.221, 22.607], [3.689, 6.999, 23.99], [1.946, 4.338, 22.893], [2.232, 3.262, 18.906], [0.197, 0.499, 22.409], [0.192, 8.473, 22.6], [5.449, 2.901, 24.416], [1.938, 8.151, 24.42], [8.901, 4.493, 20.69], [5.54, 7.085, 19.874], [3.995, 4.612, 18.815], [3.697, 1.752, 23.996], [5.562, 2.129, 16.497], [6.999, 4.733, 18.62], [7.258, 7.499, 16.825], [1.948, 2.901, 24.424], [5.444, 8.149, 24.418], [4.788, 9.189, 12.658], [5.412, 10.301, 20.786], [7.191, 7.002, 23.986], [2.168, 7.07, 20.395], [7.188, 5.747, 22.401], [7.858, 9.088, 15.405], [8.944, 9.589, 22.893], [0.198, 1.75, 23.997], [0.112, 2.012, 15.447], [1.937, 9.778, 20.756], [5.537, 3.19, 18.14], [7.2, 3.222, 22.603], [8.939, 8.151, 24.417], [1.682, 9.134, 16.885], [2.033, 4.559, 20.654], [1.942, 9.589, 22.894], [3.691, 8.472, 22.606], [3.62, 9.729, 18.765], [4.086, 2.164, 19.14], [1.942, 5.709, 24.367], [8.947, 2.902, 24.423], [8.918, 1.844, 20.621], [0.192, 7.003, 23.99], [5.924, 10.047, 15.816], [8.74, 3.212, 19.001], [9.755, 4.999, 11.397], [5.875, 5.631, 12.518], [1.94, 8.481, 18.93], [7.113, 9.732, 18.742], [8.267, 1.822, 12.291], [2.256, 5.087, 13.104], [9.017, 8.495, 18.603], [1.49, 2.705, 12.68], [5.396, 8.658, 17.872], [0.874, 7.596, 14.824], [8.753, 7.76, 14.202], [8.807, 6.883, 20.129], [9.483, 5.964, 15.876], [2.28, 4.868, 17.199], [9.831, 1.585, 18.326], [5.129, 5.113, 16.696], [0.264, 4.063, 16.367], [1.179, 10.368, 14.84], [2.136, 3.801, 14.871]]}, "notes_on_the_results": {"known_limit": "Where our DFT code holds a lanthanide's 4f shell in the core, it uses pslibrary's PAW files with an added f projector. That projector was set by agreement with VASP, so a repeat in VASP isn't wholly independent. "}, "run_times": ["melt and quench of 2 cells with the learned potential PET-MAD, 64 runs (165 atoms): 2,221 to 6,675 s each on 4 vCPUs (AMD EPYC, Intel Xeon).", "r²SCAN relaxation in our DFT code, 128 runs (165 atoms): 161 to 1,222 s each on 16 vCPUs (AMD EPYC, Intel Xeon).", "HSE06 single point in our DFT code, 4 runs (165 atoms): 526 to 1,057 s each on 16 vCPUs (AMD EPYC, Intel Xeon)."]}